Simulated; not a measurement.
{"material": "amorphous SiO₂/largely crystalline HfO₂ with an oxide layer of 75% Pa and 25% Ga", "family": "dipole layers between amorphous silica and largely crystalline hafnia", "design": {"dopant": "Pa", "codopant": "Ga", "share": 25}, "added_cations_1e14_per_cm2": {"Ga": 1.81, "Pa": 5.44}, "method": "Learned potentials made this structure. NEP89 quenched the two films, and PET-MAD relaxed them, and then, with every mass set to 25 u, melted the middle of the stack at 5000 K, held it at 3200 K for 4.5 ps, cooled it to 1400 K in 9 ps and then to 100 K, and relaxed it. r²SCAN at 500 eV (PAW, Γ point, dipole correction) then relaxed it for up to 12 steps, towards 0.12 eV/Å. Atoms tagged 0 stayed where the potentials put them, and those tagged 2 moved as one body. The undoped stacks' and crystalline oxides' values were calculated beforehand in the DFT code, with the same PAW files. A threshold shift is the vacuum step of a blank, which is the same stack with a layer of HfO₂, less this stack's.", "check_against_measurements": "This method missed its check: for six elements, differences between mean shifts were 0.32 V off, where 0.25 was allowed and predicting no change gives 0.44. That supports a large change's direction, and not its size. The other quantities are unchecked. No measured shift was compared for Ga. No measured shift was compared for Pa.", "limits": "There is no silicon channel, gate metal or fixed charge, and the layer was put at the interface by hand. The potentials have no explicit long-range electrostatics. PET-MAD's energies favour large dipoles more than r²SCAN's do, so it probably exaggerates differences between layers. The slab's free faces can set its gap. The melt's height is fixed by an assumed volume for each oxide, which the added thickness mostly repeats.", "note": "This is one small glass. Its step scatters from glass to glass by 0.6 to 1.2 V, depending on the layer, so only the mean of many is a prediction. A state's shares are as the DFT code divides it among the atoms, and another division would give other shares.", "zero_of_the_shifts": "The blank only adds HfO₂ to HfO₂, which should shift nothing, yet its vacuum step lies 0.26 ± 0.05 V from that of the stack with no layer, for an unknown cause. So the zero of these shifts is unsure by about that much, and those from the blank were mostly more negative than the measured ones. This layer's mean shift is negative from the blank and positive from the stack with no layer, so the calculation doesn't show which way it moves a threshold.", "threshold_shift_of_all_cells_V": {"mean": -0.136, "standard_error": 0.065, "cells": 128, "mean_from_the_stack_with_no_layer": 0.129}, "r2SCAN": {"vacuum_step_hafnia_less_silica_eV": -0.669, "slab_gap_eV": 2.747, "highest_filled_state_shares": {"Si": 0.0, "O": 0.95, "Hf": 0.04, "Pa": 0.0, "Ga": 0.0}, "lowest_empty_state_shares": {"Si": 0.0, "O": 0.11, "Hf": 0.01, "Pa": 0.88, "Ga": 0.0}, "threshold_shift_V": -0.947, "largest_force_left_eV_per_angstrom": 0.082, "dopants": {"Ga": {"effective_coordination_number": 4.14, "oxygen_bond_angstrom": 1.889, "share_of_its_oxygens_on_Si": 0.38, "share_of_its_oxygens_on_Hf": 0.5}, "Pa": {"effective_coordination_number": 5.47, "oxygen_bond_angstrom": 2.189, "share_of_its_oxygens_on_Si": 0.11, "share_of_its_oxygens_on_Hf": 0.67}}, "Si_O_Si_bridges": 45, "oxygens_on_one_Si": 6, "O_O_bonds": 0}, "structure_from_the_learned_potentials": {"cell_angstrom": [10.5, 10.5, 29.0], "elements": "Si O Si O O O O O O Si O O O O Si Si O Si O Si O O O O Si O Si Si O O Si O O Si Si Si O O O Si O Si O O O Si Si Si Si O O O O O O O O O O O Si Si O O Si O O Si O O O O Hf O O O O O O O O O O O Hf Hf Hf O Hf O O O O O Hf Hf O O Hf O Hf O O O Hf O O O O Hf Hf O O Hf O O O O Hf Hf O O Hf Hf O O Hf O O Hf O O O Hf Hf O O O Hf O Hf O Hf O O O O Pa Pa Pa O Ga O O O Pa O Ga O O O O O O Pa O O O Pa O", "tags": "11101010110010101110000110000110000010011010110111100110111000100001110011112122211211121222111221212222121122212221211121121112211112211221222211111111111111111111111111", "positions_angstrom": [[6.41, 0.394, 12.273], [3.477, 3.312, 12.139], [3.134, 7.914, 11.687], [9.895, 1.526, 6.003], [6.118, 3.598, 12.314], [2.95, 8.216, 5.281], [2.698, 8.91, 12.929], [3.954, 6.67, 8.706], [9.911, 1.344, 10.036], [8.601, 2.101, 10.692], [7.539, 0.433, 5.234], [5.524, 9.154, 5.206], [1.565, 7.248, 11.594], [8.316, 4.594, 7.646], [6.913, 8.68, 10.549], [4.426, 3.384, 8.529], [4.31, 8.837, 16.605], [7.276, 4.253, 8.84], [1.649, 2.425, 10.52], [0.412, 2.685, 6.546], [1.203, 8.597, 7.192], [1.874, 0.763, 8.17], [1.94, 2.366, 6.13], [7.429, 5.38, 9.996], [8.259, 6.034, 11.226], [10.326, 4.081, 5.981], [7.068, 9.426, 5.676], [8.041, 10.284, 8.276], [0.317, 2.795, 8.175], [6.124, 9.4, 11.745], [1.981, 2.657, 12.144], [9.375, 7.399, 7.226], [2.1, 6.208, 6.775], [9.219, 7.242, 5.609], [4.06, 9.236, 5.935], [2.875, 1.327, 6.98], [8.883, 3.229, 11.826], [3.12, 4.274, 8.2], [8.546, 5.795, 5.284], [7.707, 3.736, 12.863], [7.841, 3.021, 14.281], [1.636, 7.568, 6.002], [5.901, 8.079, 9.47], [5.764, 4.244, 8.175], [7.691, 2.873, 9.592], [4.886, 2.78, 11.613], [8.265, 1.59, 6.111], [4.39, 8.18, 8.949], [0.584, 6.777, 10.357], [4.751, 2.923, 10.024], [7.741, 9.836, 9.763], [0.289, 7.352, 5.076], [3.415, 0.221, 5.936], [9.866, 5.944, 10.989], [3.475, 8.646, 10.253], [9.588, 9.929, 7.94], [7.842, 5.384, 12.678], [5.056, 1.219, 11.969], [7.89, 7.6, 11.202], [7.849, 1.303, 7.69], [10.303, 8.498, 7.99], [2.657, 5.803, 8.25], [1.476, 5.897, 9.349], [7.112, 9.356, 7.308], [8.732, 4.411, 6.102], [4.313, 8.902, 7.487], [8.168, 8.371, 5.075], [0.86, 1.743, 9.266], [1.718, 8.97, 15.332], [0.033, 8.061, 9.533], [4.19, 2.051, 7.626], [7.878, 3.098, 5.61], [2.69, 7.479, 16.595], [6.245, 6.438, 18.135], [9.327, 5.428, 18.418], [5.693, 2.797, 16.109], [0.739, 4.351, 23.924], [4.162, 8.487, 20.005], [4.241, 4.351, 23.925], [0.74, 9.6, 23.925], [9.492, 1.942, 21.915], [0.439, 8.53, 20.143], [10.058, 0.257, 17.852], [7.741, 9.599, 23.924], [6.237, 7.618, 19.909], [2.55, 0.095, 14.319], [2.227, 7.551, 19.853], [4.242, 9.599, 23.925], [0.788, 5.034, 17.846], [5.992, 9.917, 22.105], [5.989, 1.944, 21.915], [9.492, 9.916, 22.104], [8.177, 2.398, 17.23], [6.566, 5.062, 15.436], [6.222, 7.96, 16.598], [2.49, 8.449, 23.496], [4.238, 7.159, 23.862], [1.971, 1.184, 12.798], [9.492, 3.2, 23.497], [4.309, 6.158, 16.477], [4.241, 5.784, 22.395], [7.743, 4.35, 23.925], [7.743, 7.158, 23.865], [4.242, 1.91, 23.872], [9.404, 6.988, 19.833], [2.491, 4.668, 22.106], [2.584, 6.109, 18.31], [2.33, 6.393, 14.522], [9.492, 4.664, 22.102], [5.991, 3.199, 23.498], [9.492, 8.448, 23.496], [7.768, 0.811, 20.101], [0.741, 7.158, 23.869], [4.242, 0.537, 22.399], [2.485, 7.195, 21.911], [0.761, 5.954, 20.118], [0.742, 1.909, 23.871], [4.242, 0.928, 20.203], [4.6, 5.127, 18.476], [4.182, 9.817, 18.454], [2.493, 1.947, 21.917], [8.037, 8.606, 20.209], [9.53, 10.028, 19.652], [2.491, 3.201, 23.5], [0.758, 0.697, 20.272], [10.049, 7.98, 14.159], [2.254, 1.912, 19.676], [5.992, 4.667, 22.107], [5.992, 7.192, 21.913], [6.101, 1.851, 19.606], [9.38, 8.339, 18.207], [6.173, 3.73, 18.835], [3.532, 3.355, 18.583], [7.742, 0.534, 22.398], [0.741, 5.786, 22.395], [4.433, 5.924, 20.231], [7.655, 6.087, 20.348], [7.741, 1.908, 23.867], [0.743, 0.537, 22.398], [5.434, 0.995, 17.898], [7.743, 5.784, 22.396], [9.494, 7.192, 21.913], [5.991, 8.449, 23.495], [2.492, 9.92, 22.108], [7.67, 1.076, 11.534], [1.714, 1.424, 15.59], [2.361, 8.712, 18.193], [7.214, 1.247, 15.622], [3.763, 2.309, 16.533], [4.923, 5.832, 14.174], [4.193, 0.8, 15.083], [2.009, 4.5, 14.54], [0.653, 6.824, 16.733], [2.74, 0.896, 18.032], [0.822, 3.038, 18.604], [10.404, 2.003, 16.747], [7.54, 9.466, 16.153], [1.323, 7.79, 13.8], [1.185, 3.715, 13.108], [5.75, 7.575, 14.596], [4.145, 6.798, 12.221], [9.344, 0.837, 15.333], [6.084, 8.985, 18.403], [3.866, 4.089, 14.582], [7.857, 4.751, 16.973], [6.69, 0.34, 13.841], [9.892, 4.168, 16.328], [8.123, 6.9, 16.289], [9.629, 8.476, 16.16], [1.906, 4.051, 16.338]]}, "structure_after_r2SCAN": {"cell_angstrom": [10.5, 10.5, 29.0], "elements": "Si O Si O O O O O O Si O O O O Si Si O Si O Si O O O O Si O Si Si O O Si O O Si Si Si O O O Si O Si O O O Si Si Si Si O O O O O O O O O O O Si Si O O Si O O Si O O O O Hf O O O O O O O O O O O Hf Hf Hf O Hf O O O O O Hf Hf O O Hf O Hf O O O Hf O O O O Hf Hf O O Hf O O O O Hf Hf O O Hf Hf O O Hf O O Hf O O O Hf Hf O O O Hf O Hf O Hf O O O O Pa Pa Pa O Ga O O O Pa O Ga O O O O O O Pa O O O Pa O", "tags": "11101010110010101110000110000110000010011010110111100110111000100001110011112122211211121222111221212222121122212221211121121112211112211221222211111111111111111111111111", "positions_angstrom": [[6.414, 0.474, 12.275], [3.504, 3.419, 12.077], [3.159, 8.073, 11.599], [9.895, 1.526, 6.003], [6.152, 3.646, 12.199], [2.95, 8.216, 5.281], [2.764, 9.144, 12.78], [3.954, 6.67, 8.706], [9.949, 1.361, 10.06], [8.63, 2.136, 10.68], [7.539, 0.433, 5.234], [5.524, 9.154, 5.206], [1.588, 7.382, 11.565], [8.316, 4.594, 7.646], [6.899, 8.736, 10.555], [4.426, 3.384, 8.529], [4.365, 9.184, 16.333], [7.277, 4.274, 8.834], [1.676, 2.552, 10.433], [0.412, 2.685, 6.546], [1.203, 8.597, 7.192], [1.874, 0.763, 8.17], [1.94, 2.366, 6.13], [7.445, 5.438, 9.953], [8.279, 6.107, 11.167], [10.326, 4.081, 5.981], [7.068, 9.426, 5.676], [8.041, 10.284, 8.276], [0.317, 2.795, 8.175], [6.13, 9.478, 11.749], [1.982, 2.837, 12.04], [9.375, 7.399, 7.226], [2.1, 6.208, 6.775], [9.219, 7.242, 5.609], [4.06, 9.236, 5.935], [2.875, 1.327, 6.98], [8.912, 3.27, 11.811], [3.12, 4.274, 8.2], [8.546, 5.795, 5.284], [7.708, 3.827, 12.781], [7.79, 3.21, 14.239], [1.636, 7.568, 6.002], [5.891, 8.1, 9.492], [5.764, 4.244, 8.175], [7.722, 2.908, 9.58], [4.894, 2.82, 11.582], [8.265, 1.59, 6.111], [4.396, 8.183, 8.93], [0.61, 6.828, 10.357], [4.765, 2.873, 9.995], [7.734, 9.872, 9.763], [0.289, 7.352, 5.076], [3.415, 0.221, 5.936], [9.889, 5.998, 10.982], [3.447, 8.756, 10.143], [9.588, 9.929, 7.94], [7.839, 5.462, 12.605], [5.026, 1.267, 11.995], [7.897, 7.664, 11.186], [7.849, 1.303, 7.69], [10.303, 8.498, 7.99], [2.657, 5.803, 8.25], [1.492, 5.926, 9.364], [7.112, 9.356, 7.308], [8.732, 4.411, 6.102], [4.313, 8.902, 7.487], [8.168, 8.371, 5.075], [0.879, 1.76, 9.257], [1.729, 9.301, 15.152], [0.036, 8.093, 9.532], [4.19, 2.051, 7.626], [7.878, 3.098, 5.61], [2.745, 7.835, 16.388], [6.33, 6.765, 17.902], [9.396, 5.834, 18.248], [5.694, 3.214, 15.985], [0.83, 4.809, 23.692], [4.236, 8.936, 19.773], [4.331, 4.81, 23.692], [0.83, 10.059, 23.692], [9.582, 2.4, 21.683], [0.544, 8.958, 19.947], [10.151, 0.726, 17.695], [7.831, 10.058, 23.692], [6.326, 8.023, 19.684], [2.675, 0.362, 14.192], [2.311, 7.986, 19.63], [4.332, 10.058, 23.692], [0.833, 5.42, 17.683], [6.082, 10.375, 21.872], [6.079, 2.402, 21.683], [9.582, 10.375, 21.872], [8.231, 2.746, 17.06], [6.661, 5.477, 15.31], [6.289, 8.253, 16.36], [2.58, 8.908, 23.263], [4.328, 7.618, 23.63], [1.918, 1.37, 12.702], [9.582, 3.658, 23.265], [4.373, 6.504, 16.247], [4.332, 6.243, 22.162], [7.833, 4.809, 23.693], [7.834, 7.616, 23.633], [4.332, 2.368, 23.639], [9.488, 7.426, 19.61], [2.581, 5.127, 21.874], [2.669, 6.49, 18.088], [2.372, 6.712, 14.345], [9.582, 5.122, 21.87], [6.082, 3.658, 23.266], [9.582, 8.907, 23.263], [7.854, 1.235, 19.89], [0.831, 7.616, 23.636], [4.333, 0.996, 22.167], [2.575, 7.654, 21.678], [0.85, 6.384, 19.867], [0.832, 2.368, 23.638], [4.347, 1.357, 19.963], [4.654, 5.532, 18.273], [4.273, 10.203, 18.195], [2.583, 2.406, 21.684], [8.105, 9.034, 19.975], [9.629, 10.45, 19.464], [2.581, 3.66, 23.267], [0.862, 1.122, 20.052], [10.074, 8.276, 13.962], [2.361, 2.308, 19.46], [6.082, 5.126, 21.874], [6.082, 7.651, 21.68], [6.202, 2.256, 19.378], [9.502, 8.78, 18.006], [6.296, 4.151, 18.607], [3.64, 3.756, 18.356], [7.832, 0.993, 22.165], [0.831, 6.245, 22.162], [4.515, 6.366, 19.998], [7.736, 6.522, 20.109], [7.831, 2.366, 23.634], [0.833, 0.995, 22.166], [5.618, 1.335, 17.671], [7.834, 6.242, 22.163], [9.584, 7.651, 21.68], [6.081, 8.908, 23.262], [2.582, 10.379, 21.875], [7.654, 1.134, 11.487], [1.814, 1.758, 15.391], [2.441, 9.109, 17.954], [7.17, 1.521, 15.598], [3.756, 2.75, 16.284], [5.013, 6.097, 14.046], [4.286, 1.171, 14.946], [2.022, 4.845, 14.321], [0.712, 7.196, 16.546], [2.86, 1.301, 17.802], [0.922, 3.418, 18.376], [10.465, 2.376, 16.513], [7.605, 9.773, 15.987], [1.334, 8.087, 13.621], [1.21, 3.974, 12.928], [5.775, 7.874, 14.365], [4.199, 6.965, 12.089], [9.334, 1.165, 15.241], [6.137, 9.306, 18.132], [3.864, 4.389, 14.417], [7.878, 5.084, 16.902], [6.727, 0.522, 13.826], [9.893, 4.515, 16.226], [8.23, 7.275, 16.146], [9.67, 8.828, 15.953], [1.901, 4.386, 16.114]]}, "run_times": ["melt and quench of 2 cells with the learned potential PET-MAD, 64 runs (170 atoms): 2,707 to 6,638 s each on 4 vCPUs (AMD EPYC, Intel Xeon).", "r²SCAN relaxation, 128 runs (170 atoms): 291 to 1,567 s each on 16 vCPUs (AMD EPYC, Intel Xeon).", "HSE06 single point, 4 runs (170 atoms): 476 to 1,054 s each on 16 vCPUs (AMD EPYC, Intel Xeon)."]}